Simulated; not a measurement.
{"formula": "Y8SiP3Se4", "space_group": "R-3m", "property": "optical response and colour of a metal", "method": {"name": "r²SCAN", "program": "dft", "known_error": "In our tests on 21 metals, its reflectance near 633 nm missed the measured one by 4 percentage points in the median, but by 19 to 28 in copper, TiN and AuAl₂, and in an earlier test by 38 in VN."}, "notes": ["The spectrum is that of independent particles, without local fields or spin–orbit coupling. The free electrons' damping isn't calculated, but taken as 0.1 eV. The transitions between bands are smeared by 0.1 eV, and their lifetimes, which would smooth peaks and dips, are left out.", "A reflectance is a flat surface's at normal incidence, and the colour is that of its mirror reflection in daylight. They and ε are means over polarisations. The film is free-standing and has that mean ε, and the sunlight is AM1.5G. The sphere is far smaller than the wavelength, and a value for a range is a mean over photon energy.", "The lowest plasmon is taken as the first energy at which ε₁ rises through zero with an ε₂ under 2, or under 5 if that zero is sharp. The strongest peak of energy loss can lie far higher."], "values": {"unscreened_plasma_energy_of_free_electrons_eV": 4.24, "least_unscreened_plasma_energy_over_polarisations_eV": 3.78, "polarisation_of_plasmon_and_onset": "across c", "lowest_plasmon_eV": 1.39, "interband_onset_eV": null, "width_of_clear_window_above_plasmon_eV": 0.01, "reflectance_percent": {"450 nm": 28, "550 nm": 25, "633 nm": 26, "650 nm": 26}, "permittivity_at_633_nm": {"ε1": 4.7, "ε2": 5.5}, "interband_ε2": {"0.5 eV": 1.6, "0.75 eV": 0.75, "1 eV": 1.4, "1.25 eV": 1.9, "1.5 eV": 2.2, "2 eV": 5.2, "3 eV": 6.9, "5 eV": 7.3}, "colour_CIELAB": {"L*": 57, "a*": 4, "b*": -4, "C*": 6}, "sunlight_absorbed_by_an_opaque_piece_percent": 61, "daylight_through_a_10_nm_film_percent": 59, "width_of_hyperbolic_range_eV": 0.0, "absorption_of_a_small_sphere_in_water_um2_per_um3": {"400 to 700 nm": 12, "700 to 1350 nm": 17}, "mean_interband_ε2_from_800_to_2500_nm": 1.5}, "structure": {"cell": {"a": 8.1, "c": 20.095}, "sites": [["Y", "6c", 0, 0, 0.257], ["Y", "18h", 0.1667, 0.8333, 0.5895], ["Si", "3a", 0, 0, 0], ["P", "9e", 0.5, 0, 0], ["Se", "3b", 0, 0, 0.5], ["Se", "9d", 0.5, 0, 0.5]], "relaxed_in": "r²SCAN", "starting_structure": "a calculated one from the Alexandria database"}, "ground_state": {"method": "r²SCAN", "program": "dft", "energy_above_hull_meV_per_atom": 0, "magnetic_order": "none"}, "notes_on_the_results": {"notes": ["The free electrons' plasma energy is 4.24 eV (4.4 across c and 3.8 along c). The plasmon is given for light polarised across c, where the crystal conducts best. With the transitions between bands, the lowest plasmon lies at 1.39 eV, where that polarisation's ε₁ rises through zero and ε₂, with the free electrons' part, is 1.7. By axis, the lowest plasmons are: 1.39 eV across c and none under 8 eV (a zero at 1.16 eV is too damped) along c.", "Up to 8 eV, the mean ε₂ of the transitions between bands has a local peak of 8.8 at 5.6 eV. For light polarised across c, the ε₂ of the transitions between bands is already over 1 at 0.3 eV, the lowest energy that is looked at, so no onset is given. But it falls under 1 higher up. Counting only energies below 5 eV, it stays there longest from 0.70 eV, and that stretch ends at 1.40 eV. It stays under 1 from the plasmon up to 1.40 eV, which is a clear window of 0.01 eV, less than the transitions are smeared by.", "Between 0.5 and 5 eV, a small sphere of it in water absorbs with its most prominent peak at 1.25 eV, where its cross-section for each volume is 52 μm² per μm³ and ε is −3.3 + 1.9i for the polarisation that absorbs most. The sphere's plasmon needs ε₁ near −3.5 and a small ε₂.", "From 6.36 eV to 7.19 eV, ε₁ is negative for one polarisation and positive for another, and that is the widest of several such stretches. But to count as hyperbolic it has to be larger in size than ε₂ in both, and no such range is 0.05 eV wide. Within that stretch it comes nearest at 6.87 eV, where ε is −0.82 + 7.0i across c and 0.82 + 7.0i along c."]}, "run_times": {"this_property": ["r²SCAN single point with independent-particle optics (16 atoms, 196 k-points, 233 bands, k·p interpolation between the k-points): 3.0 min on 4 vCPUs (AMD EPYC)."]}}